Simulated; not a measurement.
{"formula": "LiBa2IO6", "space_group": "Fm-3m", "property": "spin–orbit splittings at the band edges", "method": {"name": "r²SCAN with spin–orbit coupling", "program": "dft", "known_error": "In our tests on 11 semiconductors with no atom heavier than tellurium, r²SCAN's split-off energies were typically 5% under the measured ones (in Carrier and Wei, arXiv:cond-mat/0403409), while its gaps are usually too narrow, and its spin splittings have had only one test against measurement (Sakano et al., arXiv:1205.3005)."}, "notes": ["The bands, and so the gap, were made self-consistent with spin–orbit coupling, with no atom moved.", "The crystal has an inversion, which with time reversal keeps every level twofold, so no band's spins are split.", "The remaining notes are on the crystal's structure and ground state.", "The gap in r²SCAN is typically 20 to 30% too narrow, by our tests."], "structure": {"cell": {"a": 8.199}, "sites": [["Li", "4a", 0, 0, 0], ["Ba", "8c", 0.25, 0.25, 0.25], ["I", "4b", 0.5, 0.5, 0.5], ["O", "24e", 0.2696, 0, 0]], "relaxed_in": "r²SCAN", "starting_structure": "a calculated one from the Materials Project"}, "values": {"r²SCAN_gap_without_the_coupling_eV": 3.07, "r²SCAN_gap_with_the_coupling_eV": 3.07, "valence_top_at": "Γ", "conduction_bottom_at": "Γ", "valence_split_off_energy_eV": 0.018, "valence_spin_splitting_meV": 0, "valence_spin_splitting_coefficient_α_eV_Å": 0, "conduction_spin_splitting_meV": 0, "conduction_spin_splitting_coefficient_α_eV_Å": 0}, "ground_state": {"method": "r²SCAN", "program": "dft", "energy_above_hull_meV_per_atom": 0, "magnetic_order": "none"}, "notes_on_the_results": {"notes": ["Without the coupling, the valence edge at Γ is a threefold level. With it, the edge there is fourfold, counting spins, and a twofold level lies 18 meV lower, which is the split-off energy.", "Without the coupling, the conduction edge isn't a threefold level that lies clear of the other bands, so it gets no split-off energy."]}, "run_times": {"this_property": ["r²SCAN+SOC single point with band energies (10 atoms, 4×4×4 k-mesh, with a search for the band edges over many further k-points): 4 s on 16 vCPUs (AMD EPYC)."]}}